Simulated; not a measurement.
{"step": "SiF4* → SiF3* + F*", "face": "hexagonal MoSi₂(10-11)", "about": "Part of a network of reactions for the thermal atomic layer deposition of MoSi2 on itself. The slab was cut from the crystal at rev-vdW-DF2's lattice (a = 4.612, c = 6.600 Å), and is 6.8 Å thick, with its lowest 45% of atoms held and Si outermost. In rev-vdW-DF2 it had the lowest surface energy, by only 0.7%, of 24 endings of 6 low-index faces that aren't polar, each in its smallest cell, at chemical potentials midway between those of the film's equilibria with its two neighbouring solids. In rev-vdW-DF2's tests of this slab with Cl, CO and an adatom, a finer k-mesh than the energies' moved an energy of adsorption by up to 0.02 eV (1.5%), a wider cell (where the site was the same) by 0.02 eV (1.3%), and more held layers by 0.03 eV (2.0%), where the percentages are of those energies' mean size. The solid MoSi2 of a cycle's reactions is the usual form, against which this one's static energy is +0.028 eV an atom in rev-vdW-DF2. The film is taken to be this form of the crystal, though it may grow in another, or be amorphous.", "method": "Plane-wave PAW DFT in our DFT code. rev-vdW-DF2 made the structures and vibrations, from starts that learned potentials proposed, and r²SCAN+rVV10, optB88-vdW and RPBE are single points on those structures. optB88-vdW is close kin to rev-vdW-DF2, so their agreement shows little, and RPBE has no dispersion, so it binds large fragments too weakly. A star marks what is adsorbed. Each fragment is alone in its cell on a clean face, where a film that grows is crowded and rough. Energies are electronic, with no zero-point energy unless they say so. The slab is Mo18Si42, with its lowest 27 atoms held, in a cell of 1.07 nm² by 25 Å, with a dipole correction. Its k-mesh is 2×2 shifted for structures and 3×3 for energies, which are extrapolated from a Gaussian smearing of 0.2 eV. Each energy had a search for lower electronic states. rev-vdW-DF2's also tested for a magnet, and the other methods have spin only where it found one. Wavenumbers are with the slab held still, so by the reduced mass the stretch of a bond to one of its atoms is too low, by up to about half where that atom is much the lighter. Reactants and products are each at their lowest found, and apart, from runs that aren't among those timed here. For a metal complex that any cycle doses, a whole silane, H2, O2, O3 and N2O, that is only among the forms in which it lands from the gas. Free molecules and solids were relaxed in rev-vdW-DF2 too, in cells and meshes of their own, and each method has one cutoff for them and the slab. Atoms count as bonded within 1.22 times the sum of their covalent radii plus 0.1 Å, and hollows of different stacking aren't told apart.", "search": "The learned potential PET-MAD began 18 scans and 40 guesses with the bonds half made, and refined the lowest, which it also tried at 24 other places. Another learned potential climbed from 32 copies of the lowest tops. DFT tried 3 of the lowest paths, and a lower one may exist. Moves between sites and conformers are taken to be faster than the step. One calculator jumped between all these structures, which is the likely cause of any warning on its trajectory's energy.", "known_errors": ["Against 15 barriers of small molecules on Ru, Rh, Ir and NiAl, derived from measurements (three are those of functionals that match molecular beams, one of them RPBE), the mean absolute error was 0.41 eV (46% of the mean size) in rev-vdW-DF2, 0.50 (55%) in r²SCAN+rVV10, 0.35 (39%) in optB88-vdW and 0.16 (18%) in RPBE. On average rev-vdW-DF2 put the 7 from the gas 0.56 eV (77%) too low, the 5 splittings on the surface 0.29 eV (31%) too low and the 3 recombinations 0.28 eV (22%) too high. In rev-vdW-DF2, 29 differences between them of over 0.2 eV (0.87 on average) were 58% off, and 86% had the right sign. So rev-vdW-DF2 missed our pass mark (0.2 eV and 25%, with differences under 50% off and 85% right in sign). RPBE met it. Trends between faces are barely tested. No measured case had a halogen, a precursor or a large ligand, or was on Mo or a silicide.", "A random 162 steps were searched again on PET-MAD alone, about three times as hard and from another seed. In rev-vdW-DF2 its top was over 0.1 eV lower (about 14% of a typical barrier) in 24, and that much higher in 11. Only 10 of the lower ones were converged saddles that lead to the products, and those were at most 0.5 eV lower.", "As a test of the program alone, VASP made r²SCAN+rVV10 single points on the same structures for 1099 steps of smaller fragments without spin. Its barriers differed from our DFT code's by a mean 0.004 eV (0.6% of their mean size), and by at most 0.03."], "outcome": "The top is a saddle that was converged on DFT's forces, with a negative curvature along its mode. DFT relaxations from its two sides gave the structures before and after it. Those could stop at 0.05 eV/Å, so either may be a shelf and no true minimum.", "top_above_the_reactants_eV": {"rev-vdW-DF2": 0.97, "r²SCAN+rVV10": 1.07, "optB88-vdW": 1.0, "RPBE": 1.17, "range": "0.20 eV, 19% of their mean size (0.10 eV without RPBE)"}, "top_above_the_free_molecule_eV": {"rev-vdW-DF2": 0.75, "r²SCAN+rVV10": 0.81, "optB88-vdW": 0.7, "RPBE": 1.25, "range": "0.55 eV, 63% of their mean size (0.11 eV without RPBE)", "signs": "agree"}, "reaction_energy_eV": {"rev-vdW-DF2": -0.29, "r²SCAN+rVV10": -0.29, "optB88-vdW": -0.24, "RPBE": 0.1, "range": "0.39 eV, 170% of their mean size (0.05 eV without RPBE)", "signs": "differ, but only by RPBE's"}, "rates": {"about": "By transition-state theory, at kT/h over the highest in free energy of the top and the two sides, with no tunnelling, diffusion or count of equivalent paths. Where two fragments meet, a constant is per site, and is to be multiplied by both coverages. The adsorbate's atoms vibrate harmonically on a rigid slab, with imaginary modes and those under 50 cm⁻¹ raised to that, which understates the entropy of what is loosely bound.", "°C": [200, 300, 400], "forward": {"rev-vdW-DF2_zero_point_change_to_the_top_eV": -0.04, "rev-vdW-DF2_prefactor_over_the_top_at_300_°C_per_s": "5.4e+11", "log10_rate_constant_per_s": {"rev-vdW-DF2": [1.9, 3.6, 4.8], "r²SCAN+rVV10": [0.7, 2.7, 4.1], "optB88-vdW": [1.6, 3.4, 4.6], "RPBE": [-0.3, 1.9, 3.3], "range": [2.2, 1.7, 1.5], "range_without_RPBE": [1.2, 0.9, 0.7]}}, "backward": {"rev-vdW-DF2_zero_point_change_to_the_top_eV": 0.0, "rev-vdW-DF2_prefactor_over_the_top_at_300_°C_per_s": "4.3e+12", "log10_rate_constant_per_s": {"rev-vdW-DF2": [-0.7, 1.6, 3.3], "r²SCAN+rVV10": [-1.9, 0.7, 2.4], "optB88-vdW": [-0.5, 1.8, 3.4], "RPBE": [1.3, 3.3, 4.7], "range": [3.2, 2.6, 2.3], "range_without_RPBE": [1.4, 1.1, 1.0]}}, "from_the_gas": {"about": "Of an ideal gas that is trapped at every collision, and then either leaves or takes this step, on 15 sites a nm².", "collisions_per_site_and_s_at_10_Pa": [7900.0, 7200.0, 6600.0], "log10_chance_per_collision": {"rev-vdW-DF2": [-11.1, -9.6, -8.5], "r²SCAN+rVV10": [-11.8, -10.2, -9.0], "optB88-vdW": [-10.6, -9.2, -8.1], "RPBE": [-16.5, -14.0, -12.2], "range": [5.9, 4.8, 4.1], "range_without_RPBE": [1.2, 1.0, 0.9]}}}, "in_rev-vdW-DF2": {"apart": {"SiF4*": "no bond to the slab", "F*": "F to 1 Si", "SiF3*": "Si to 1 Mo"}, "along_the_path": {"before": {"eV_against_the_top_on_the_structures_mesh": -0.93, "parting_F1–Si2_Å": 1.57, "bonded": "no bond to the slab"}, "top": {"eV_against_the_top_on_the_structures_mesh": 0.0, "parting_F1–Si2_Å": 1.76, "bonded": "F to 1 Si; Si to 1 Si"}, "after": {"eV_against_the_top_on_the_structures_mesh": -0.94, "parting_F1–Si2_Å": 2.83, "bonded": "F to 1 Si; Si to 1 Si"}}, "at_the_top": {"bonds_to_the_slab_Å": {"F1–Si(s)": [2.03], "Si2–Si(s)": [2.56]}, "own_bonds_Å": {"F1–Si2": 1.76, "Si2–F3": 1.61, "Si2–F4": 1.61, "Si2–F5": 1.62}, "bader_charge_e": -0.42, "bader_charges_e": {"F1": -0.89, "Si2": 3.01, "F3": -0.83, "F4": -0.85, "F5": -0.86}, "work_function_eV": {"clean": 5.07, "with_it": 5.93}, "largest_move_of_a_slab_atom_Å": 0.3, "wavenumbers_cm-1": "114i 24 30 61 91 123 189 231 328 366 414 468 759 844 891", "structure_Å": "F1 0.00 0.00 1.84; Si2 -1.27 1.05 2.46; F3 -0.98 0.46 3.93; F4 -0.80 2.57 2.69; F5 -2.86 0.78 2.46; Si(s) 0.58 -0.32 -0.07; Si(s) -1.55 1.60 -0.02"}}, "notes": ["SiF4* is taken as it lands from the gas, with no full bond from its Si to the slab. A form with one may be much lower, and may be the one in which it lands on another face."], "run_times": ["a search for a fragment's poses with the learned potential PET-MAD (65 atoms): 545 s on 16 vCPUs (AMD EPYC).", "a search for a step's saddles with the learned potential PET-MAD (65 atoms): 1,285 s on 16 vCPUs (AMD EPYC).", "rev-vdW-DF2 search for a saddle and its ends in our DFT code, with the learned potential PET-MAD choosing the steps, 2 runs (65 atoms): 567 to 597 s each on 16 vCPUs (AMD EPYC, Intel Xeon).", "rev-vdW-DF2 relaxation of a slab in our DFT code (60 atoms): 35 s on 16 vCPUs (Intel Xeon).", "rev-vdW-DF2 single point on a slab in our DFT code, with a search for lower electronic states, 3 runs (60 to 65 atoms): 21 to 159 s each on 16 vCPUs (AMD EPYC, Intel Xeon).", "r²SCAN+rVV10 single point on a slab in our DFT code, with a search for lower electronic states, 2 runs (60 to 65 atoms): 90 to 94 s each on 16 vCPUs (AMD EPYC, Intel Xeon).", "optB88-vdW single point on a slab in our DFT code, with a search for lower electronic states, 2 runs (60 to 65 atoms): 38 to 40 s each on 16 vCPUs (Intel Xeon).", "RPBE single point on a slab in our DFT code, with a search for lower electronic states, 2 runs (60 to 65 atoms): 33 s each on 16 vCPUs (AMD EPYC, Intel Xeon).", "searches for saddles and their ends with a learned potential, and not DFT (65 atoms): 29 s on one shared H100.", "rev-vdW-DF2 force constants of an adsorbate by finite differences in our DFT code (65 atoms): 718 s on 16 vCPUs (Intel Xeon)."]}